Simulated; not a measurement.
{"formula": "Na2HgIn2I6", "space_group": "P-1", "property": "electric field gradients and quadrupole couplings", "method": {"name": "r²SCAN+rVV10", "program": "dft", "known_error": "These runs use's own PAW data, which differ from the ground state's."}, "notes": ["The gradients are for atoms at rest. Vzz is the tensor's principal value of largest size. A coupling is the size of eQVzz/h, for the isotope's tabulated quadrupole moment Q (Stone, IAEA, INDC(NDS)-0833, 2021). A site's number counts its element's sites in the structure's order.", "Spin–orbit coupling is left out, which can move the gradients at and beside Hg, In and I. In our tests it moved some heavy elements' by next to nothing, and Bi's in Bi₂Se₃ by over half.", "We haven't compared a gradient at Hg with measurement, so the known error doesn't cover it.", "The remaining notes are on the crystal's structure and ground state.", "The gap of a halide in r²SCAN+rVV10 is typically 25 to 35% too narrow, by our tests."], "caution": "The crystal's structure or ground state is in some doubt; see the notes after the results.", "structure": {"cell": {"a": 6.593, "b": 8.101, "c": 10.891, "alpha": 108.98, "beta": 95.64, "gamma": 111.73}, "sites": [["Na", "2i", 0.44, 0.2713, 0.6076], ["Hg", "1a", 0, 0, 0], ["In", "2i", 0.2936, -0.0095, 0.1834], ["I", "2i", 0.1441, 0.851, 0.3812], ["I", "2i", 0.3561, 0.6448, 0.6486], ["I", "2i", 0.4705, 0.2371, 0.8941]], "relaxed_in": "r²SCAN+rVV10", "starting_structure": "a calculated one from the Alexandria database"}, "values": {"sites": {"Na": {"Vzz_1e21_V_per_m2": 0.42, "asymmetry": 0.53, "isotope": "23Na", "quadrupole_coupling_size_MHz": 1.05, "highest_NQR_line_MHz": 0.55}, "Hg": {"Vzz_1e21_V_per_m2": -76.7, "asymmetry": 0.32, "Vzz_axis": "towards a neighbouring In", "isotope": "201Hg", "quadrupole_coupling_size_MHz": 718, "highest_NQR_line_MHz": 365}, "In": {"Vzz_1e21_V_per_m2": -16.1, "asymmetry": 0.18, "isotope": "115In", "quadrupole_coupling_size_MHz": 301, "highest_NQR_line_MHz": 50.0}, "I1": {"Vzz_1e21_V_per_m2": 35.6, "asymmetry": 0.02, "isotope": "127I", "quadrupole_coupling_size_MHz": 592, "highest_NQR_line_MHz": 178}, "I2": {"Vzz_1e21_V_per_m2": 38.9, "asymmetry": 0.08, "isotope": "127I", "quadrupole_coupling_size_MHz": 646, "highest_NQR_line_MHz": 194}, "I3": {"Vzz_1e21_V_per_m2": 39.7, "asymmetry": 0.28, "isotope": "127I", "quadrupole_coupling_size_MHz": 661, "highest_NQR_line_MHz": 195}}}, "ground_state": {"method": "r²SCAN+rVV10", "program": "dft", "energy_above_hull_meV_per_atom": 68, "magnetic_order": "none"}, "notes_on_the_results": {"notes": ["The remaining notes are on the crystal's structure and ground state.", "The crystal's strongest bonds, judged by their lengths, formed layers before its relaxation, and now form a three-dimensional network."]}, "run_times": {"this_property": ["r²SCAN+rVV10 single point with electric field gradients (11 atoms, 90 k-points): 64 s on 4 vCPUs (Intel Xeon)."]}}